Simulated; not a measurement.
{"formula": "Ba2AuIn", "space_group": "P4/mmm", "property": "relaxed structure and formation energy", "method": {"name": "r²SCAN", "program": "our DFT code", "known_error": "On alloys and other crystals with few anions or none in our tests, it missed measured formation enthalpies by 0.05 eV per atom and volumes by 1.5% on average. Its competing phases and elements may have used any of our builds. Put on one zero, their energies agreed within 0.13 meV per atom in nine of ten, but about one magnetic run in fifty ended in another state."}, "notes": ["A learned potential took the relaxation's first steps, and DFT finished it. No distortion of lower symmetry was looked for, except any that an order of spins or orbitals brings, so the crystal may be unstable against one.", "The values with spin–orbit coupling rest on a further run, with no atom moved. All the others leave it out. In our tests on six compounds, our DFT code and VASP differed by 0.01 eV per atom on average in the coupling's effect on the formation energy.", "The hull is built from a list of measured and predicted phases of these elements, in the same method. Most of those were relaxed by a learned potential and then loosely by DFT, which in a few left the potential's cell as it was.", "In our tests the cohesive energies of 22 transition metals missed by 0.4 eV per atom on average, and a compound carries its elements' errors in proportion.", "The states at the Fermi level are averaged over about 0.1 eV.", "The formation energy is relative to bcc Ba, fcc Au and tetragonal In.", "Our list of phases has no other structure of this formula, so none was compared."], "structure": {"cell": {"a": 5.942, "c": 4.007}, "sites": [["Ba", "2e", 0, 0.5, 0.5], ["Au", "1a", 0, 0, 0], ["In", "1c", 0.5, 0.5, 0]], "relaxed_in": "r²SCAN", "before_relaxation": {"source": "a calculated one from the Alexandria database", "space_group": "P4/mmm", "cell": {"a": 5.983, "c": 4.04}, "sites": [["Ba", "2e", 0, 0.5, 0.5], ["Au", "1a", 0, 0, 0], ["In", "1c", 0.5, 0.5, 0]]}}, "values": {"formation_energy_eV_per_atom": -0.598, "energy_above_hull_meV_per_atom": 86, "cohesive_energy_eV_per_atom": 3.07, "band_gap_eV": 0.0, "states_at_fermi_level_per_eV_per_atom": 0.54, "unenhanced_sommerfeld_coefficient_mJ_per_K2_per_mol_of_atoms": 1.27, "density_g_per_cm3": 6.88, "volume_Å3_per_atom": 35.37, "magnetic_order": "none", "formation_energy_with_spin_orbit_eV_per_atom": -0.586, "band_gap_with_spin_orbit_eV": 0.0, "states_at_fermi_level_with_spin_orbit_per_eV_per_atom": 0.58, "dimensions_of_bonding": 3, "is_polar": false, "nearest_neighbours_Å": {"Ba–Au": 3.58, "Ba–In": 3.58}, "neighbours": {"Ba": "4 Au at 3.58 Å, 4 In at 3.58 Å and 6 Ba (2 at 4.01 and 4 at 4.20 Å)", "Au": "8 Ba at 3.58 Å", "In": "8 Ba at 3.58 Å"}, "lowest_mixture_of_other_formulas": [{"formula": "BaAu", "space_group": "Pnma", "share_of_atoms": 0.5, "formation_energy_eV_per_atom": -0.789, "structure_is_from": "the Materials Project"}, {"formula": "BaIn", "space_group": "Cmcm", "share_of_atoms": 0.5, "formation_energy_eV_per_atom": -0.579, "structure_is_from": "the Materials Project"}], "energy_above_that_mixture_meV_per_atom": 86}, "notes_on_the_results": {"notes": ["No lower state came from starting with parallel or opposed spins."]}, "run_times": {"relaxation_and_ground_state": ["The learned potential PET-MAD, first guess at the structure, which DFT may not use (4 atoms): 15 s on 4 vCPUs (AMD EPYC).", "Our DFT code, r²SCAN single point, 10 runs: from 8 s (4 atoms, 216 k-points, light settings) to 37 s (8 atoms, 160 k-points, spin-polarised, light settings) on 4 vCPUs (Intel Xeon), summing to 2.8 min.", "Our DFT code, r²SCAN relaxation (4 atoms, 300 k-points, 5 steps): 19 s on 4 vCPUs (Intel Xeon).", "Our DFT code, r²SCAN relaxation (4 atoms, 1,408 k-points, 4 steps): 12 s on 16 vCPUs (Intel Xeon).", "Our DFT code, r²SCAN single point with band energies (4 atoms, 300 k-points, bands at 163 k-points): 14 s on 4 vCPUs (Intel Xeon).", "Our DFT code, r²SCAN single point with density of states (4 atoms, 1,024 k-points): 32 s on 4 vCPUs (Intel Xeon).", "Our DFT code, r²SCAN+SOC single point with density of states (4 atoms, 1,024 k-points): 23 s on 16 vCPUs (Intel Xeon).", "Together these used 26 vCPU-minutes."]}}